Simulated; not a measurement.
{"formula": "Ca2MnPt4Si3", "space_group": "P-4m2", "property": "relaxed structure and formation energy", "method": {"name": "r²SCAN", "program": "our DFT code", "known_error": "On magnetic metals in our tests, it missed measured formation enthalpies by 0.08 eV per atom and volumes by 2% on average. Its competing phases and elements may have used any of our builds. Put on one zero, their energies agreed within 0.13 meV per atom in nine of ten, but about one magnetic run in fifty ended in another state."}, "notes": ["A learned potential took the relaxation's first steps, and DFT finished it. No distortion of lower symmetry was looked for, except any that an order of spins or orbitals brings, so the crystal may be unstable against one.", "The values with spin–orbit coupling rest on a further run, with no atom moved and the spins started along c. All the others leave it out. In our tests on six compounds, our DFT code and VASP differed by 0.01 eV per atom on average in the coupling's effect on the formation energy.", "The hull is built from a list of measured and predicted phases of these elements, in the same method. Most of those were relaxed by a learned potential and then loosely by DFT, which in a few left the potential's cell as it was.", "In our tests the cohesive energies of 22 transition metals missed by 0.4 eV per atom on average, and a compound carries its elements' errors in proportion.", "The states at the Fermi level are averaged over about 0.1 eV.", "A label such as Pt1 counts that element's sites, in the structure's order.", "The formation energy is relative to fcc Ca, antiferromagnetic δ-Mn (lower in r²SCAN than its usual form), fcc Pt and diamond Si.", "Our list of phases has no other structure of this formula, so none was compared.", "r²SCAN can give a metal moments that are too large, or that the real one lacks, and can choose the wrong order."], "structure": {"cell": {"a": 4.209, "c": 10.006}, "sites": [["Ca", "2g", 0, 0.5, 0.2509], ["Mn", "1a", 0, 0, 0], ["Pt", "1c", 0.5, 0.5, 0.5], ["Pt", "1d", 0, 0, 0.5], ["Pt", "2g", 0, 0.5, 0.8633], ["Si", "1b", 0.5, 0.5, 0], ["Si", "2g", 0, 0.5, 0.628]], "relaxed_in": "r²SCAN", "before_relaxation": {"source": "a calculated one from the Alexandria database", "space_group": "P-4m2", "cell": {"a": 4.155, "c": 10.388}, "sites": [["Ca", "2g", 0, 0.5, 0.2498], ["Mn", "1a", 0, 0, 0], ["Pt", "1c", 0.5, 0.5, 0.5], ["Pt", "1d", 0, 0, 0.5], ["Pt", "2g", 0, 0.5, 0.8583], ["Si", "1b", 0.5, 0.5, 0], ["Si", "2g", 0, 0.5, 0.6302]]}}, "values": {"formation_energy_eV_per_atom": -0.979, "energy_above_hull_meV_per_atom": 1, "cohesive_energy_eV_per_atom": 5.39, "band_gap_eV": 0.0, "states_at_fermi_level_per_eV_per_atom": 0.4, "unenhanced_sommerfeld_coefficient_mJ_per_K2_per_mol_of_atoms": 0.94, "density_g_per_cm3": 9.37, "volume_Å3_per_atom": 17.72, "magnetic_order": "antiferromagnetic", "kind_of_order_is_decided_in_this_method": true, "net_moment_μB_per_formula_unit": 0.0, "formation_energy_with_spin_orbit_eV_per_atom": -0.964, "band_gap_with_spin_orbit_eV": 0.0, "states_at_fermi_level_with_spin_orbit_per_eV_per_atom": 0.4, "dimensions_of_bonding": 3, "is_polar": false, "nearest_neighbours_Å": {"Pt–Si": 2.35, "Mn–Pt": 2.51, "Ca–Pt": 3.19}, "neighbours": {"Ca": "8 Pt (4 at 3.19 and 4 at 3.26 Å), 6 Si (4 at 3.21 and 2 at 3.28 Å) and 2 Mn at 3.28 Å [1 more Si at 3.77 Å]", "Mn": "4 Pt at 2.51 Å, 4 Si at 2.98 Å and 4 Ca at 3.28 Å [distorted cuboctahedron]", "Pt1 and Pt2": "4 Si at 2.46 Å, 4 Pt at 2.98 Å and 4 Ca at 3.26 Å", "Pt3": "3 Si (1 at 2.35 and 2 at 2.51 Å), 2 Mn at 2.51 Å and 4 Ca at 3.19 Å", "Si1": "4 Pt at 2.51 Å, 4 Mn at 2.98 Å and 4 Ca at 3.28 Å [distorted cuboctahedron]", "Si2": "5 Pt (1 at 2.35 and 4 at 2.46 Å) and 4 Ca at 3.21 Å [1 more Ca at 3.77 Å]"}, "shortest_distances_of_other_pairs_Å": {"Si–Si": 3.93}, "lowest_mixture_of_other_formulas": [{"formula": "CaPt2Si2", "space_group": "P4/nmm", "share_of_atoms": 0.5, "formation_energy_eV_per_atom": -1.013, "structure_is_by_analogy": true}, {"formula": "CaPtSi", "space_group": "P2_13", "share_of_atoms": 0.3, "formation_energy_eV_per_atom": -1.071, "structure_is_from": "the Materials Project"}, {"formula": "MnPt", "space_group": "P4/mmm", "share_of_atoms": 0.2, "formation_energy_eV_per_atom": -0.76, "structure_is_from": "the Materials Project"}], "energy_above_that_mixture_meV_per_atom": 1}, "run_times": {"relaxation_and_ground_state": ["The learned potential PET-OMat, first guess at the structure, which DFT may not use (10 atoms): 9 s on 4 vCPUs (Intel Xeon).", "Our DFT code, r²SCAN single point, 4 runs (10 atoms, spin-polarised): from 17 s (64 k-points) to 48 s (486 k-points) on 4 vCPUs (AMD EPYC), summing to 2.0 min.", "Our DFT code, r²SCAN single point, 7 runs (spin-polarised): from 16 s (20 atoms, 128 k-points, light settings) to 44 s (40 atoms, 81 k-points, light settings) on 16 vCPUs (AMD EPYC), summing to 3.0 min.", "Our DFT code, r²SCAN relaxation, 3 runs (spin-polarised): from 18 s (10 atoms, 256 k-points, 5 steps) to 41 s (20 atoms, 147 k-points, 6 steps) on 16 vCPUs (AMD EPYC), summing to 81 s.", "Our DFT code, r²SCAN single point with band energies (20 atoms, 243 k-points, bands at 65 k-points, spin-polarised): 60 s on 16 vCPUs (AMD EPYC).", "Our DFT code, r²SCAN single point with density of states (20 atoms, 75 k-points, 600-point k-mesh for the density of states, spin-polarised): 36 s on 16 vCPUs (AMD EPYC).", "Our DFT code, r²SCAN+SOC single point with density of states (20 atoms, 75 k-points, 600-point k-mesh for the density of states): 2.0 min on 16 vCPUs (AMD EPYC).", "Together these used 2.3 vCPU-hours."]}}